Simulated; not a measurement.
{"formula": "Sc8NiSn2", "space_group": "C2/m", "property": "orbital make-up of the electronic states", "method": {"name": "r²SCAN, with Löwdin's projections of the states", "program": "our DFT code", "known_error": "In our tests on 61 crystals, our DFT code and VASP agreed within 0.05 eV on a centre and 1 point on a share nine times in ten, but another choice of orbitals often changes a share by 10 to 60% of itself, and typically moves a centre by 0.1 eV, or by 0.3 for an early metal's d and 0.7 for a metal's p."}, "notes": ["Our DFT code projects the states on free atoms' orbitals, made orthogonal by Löwdin's method, and our own script averages over energy, so counts and shares are approximate.", "A shell's centre is the mean energy of the middle 80% of its filled states, over all its element's atoms, and its marks are the means around their 10% and 90% points. Its count includes its share of the bonds, so a formally empty shell has one too.", "Energies are from the Fermi level, and states are counted down to −12 eV, or −17 for Sc 3d, Sn 5s and Sn 5p. A shell may have gaps between its marks, so its centre is a mean and needn't be a level. Weight in a distant band can pull a mark far out, and the centre too.", "Densities of states are of both spins, and are converged to about 5%, except beside narrow peaks and in dips. Those at the Fermi level are averaged over about 0.1 eV, so beside a steep edge they take in its tail.", "The rest of the states lies in shells that aren't named, such as most elements' outer s, or in no orbital, as between the atoms. Most metals' empty p shells aren't projected on, so their neighbours' counts and shares take in part of that weight.", "The d shell of Sc is wide enough to take in part of the neighbours' states, so its weight in the filled states and at the Fermi level can be too high.", "These states are calculated without spin–orbit coupling, which would split Sn 5p."], "caution": "The crystal's structure or ground state is in some doubt; see the notes after the results.", "structure": {"cell": {"a": 16.947, "b": 4.941, "c": 6.211, "beta": 110.36}, "sites": [["Sc", "4i", 0.0882, 0, 0.746], ["Sc", "4i", 0.1402, 0, 0.3175], ["Sc", "4i", 0.2879, 0, 0.8708], ["Sc", "4i", 0.4902, 0, 0.7584], ["Ni", "2a", 0, 0, 0], ["Sn", "4i", 0.3272, 0, 0.3732]], "relaxed_in": "r²SCAN", "starting_structure": "a calculated one from the Alexandria database"}, "values": {"filled_shells": {"Sc 3d": {"electrons_per_atom": 1.9, "centre_eV": -1.35, "lower_mark_eV": -3.4, "upper_mark_eV": -0.2}, "Ni 3d": {"electrons_per_atom": 8.8, "centre_eV": -2.52, "lower_mark_eV": -2.8, "upper_mark_eV": -1.9}, "Sn 5s": {"electrons_per_atom": 1.4, "centre_eV": -8.01, "lower_mark_eV": -8.6, "upper_mark_eV": -5.9}, "Sn 5p": {"electrons_per_atom": 3.5, "centre_eV": -2.69, "lower_mark_eV": -4.1, "upper_mark_eV": -1.3}}, "states_at_the_fermi_level_per_eV_per_atom": 0.87, "mean_states_per_eV_per_atom_in_ranges_from_the_fermi_level": {"−1.5 to 0 eV": 0.78, "−0.3 to 0 eV": 1.04, "0 to 0.3 eV": 0.99, "0 to 1.5 eV": 1.24}, "shares_at_the_fermi_level_percent": {"Sc 3d": 80, "Ni 3d": 5, "Sn 5p": 3, "the rest": 13}, "states_at_the_fermi_level_per_eV_per_atom_of_its_element": {"Sc 3d": 0.95, "Ni 3d": 0.43, "Sn 5s": 0.009, "Sn 5p": 0.12}}, "ground_state": {"method": "r²SCAN", "program": "our DFT code", "energy_above_hull_meV_per_atom": 102, "magnetic_order": "ferromagnetic", "kind_of_order_is_decided_in_this_method": false}, "notes_on_the_results": {"notes": ["Within 1.5 eV of the Fermi level the density of states, per eV and atom and averaged over about 0.1 eV, is highest (1.65) at +0.60 eV. Within 1.5 eV of the Fermi level it is lowest (0.36) at −0.80 eV.", "The remaining notes are on the crystal's structure and ground state.", "The magnetic order is undecided, since the lowest states are too close to rank with confidence. DFT often gives a metal weak moments that the real one lacks, so this one's may not be real."]}, "run_times": {"this_property": ["Our DFT code, r²SCAN single point with density of states (11 atoms, 384 k-points, 2,156-point k-mesh for the density of states, spin-polarised): 5.6 min on 16 vCPUs (Intel Xeon)."]}}